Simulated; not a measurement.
{"formula": "CsTl2ZnCl5", "space_group": "I4/mcm", "property": "effective masses", "method": {"name": "r²SCAN+rVV10 without spin–orbit coupling or phonons, as the bare bands' conductivity masses, averaged over each edge's carriers at 300 K", "program": "The DFT code and BoltzTraP2 26.3.1", "known_error": "Without spin–orbit coupling, masses in compounds of Tl, Pb, Bi, Po or At can be far off, and in our tests on two lead chalcogenides were about four times the measured ones or more."}, "notes": ["A carrier's mass is the harmonic mean over directions.", "The distance to the next band is the least at one k-point, among the states within 0.1 eV of the edge.", "Spin–orbit coupling on its heavy atoms can change the masses markedly.", "Spin–orbit coupling splits a degenerate valence top, and can make the holes' density-of-states mass lighter.", "Coordinates of k are in the reciprocal axes of the conventional cell.", "The remaining notes are on the crystal's structure and ground state.", "Without spin–orbit coupling, the gap in r²SCAN+rVV10 of a halide of Tl or Pb is typically about 10% too narrow.", "With spin–orbit coupling a gap in r²SCAN+rVV10 is usually too narrow, so it needn't be nearer the real one than the gap without."], "structure": {"cell": {"a": 8.528, "c": 14.292}, "sites": [["Cs", "4a", 0, 0, 0.25], ["Tl", "8h", 0.1614, 0.6614, 0], ["Zn", "4b", 0, 0.5, 0.25], ["Cl", "4c", 0, 0, 0], ["Cl", "16l", 0.1471, 0.6471, 0.3483]], "relaxed_in": "r²SCAN+rVV10", "starting_structure": "a calculated one from the Alexandria database"}, "values": {"electron_mass_mₑ": 0.66, "electron_masses_by_direction_mₑ": {"in the ab plane": 0.56, "along c": 1.1}, "electron_density_of_states_mass_mₑ": 0.71, "effective_density_of_conduction_states_at_300_K_per_cm3": 1.5e+19, "conduction_bottom_at": "zone-boundary point k = (0, 0, 1)", "distance_to_the_next_conduction_band_eV": 0.04, "hole_mass_mₑ": 1.3, "hole_masses_by_direction_mₑ": {"in the ab plane": 0.94, "along c": 12}, "hole_density_of_states_mass_mₑ": 4.8, "effective_density_of_valence_states_at_300_K_per_cm3": 2.6e+20, "valence_top_at": "zone-boundary point k = (0, 0, 1)", "distance_to_the_next_valence_band_eV": 0.0}, "ground_state": {"method": "r²SCAN+rVV10", "program": "dft", "energy_above_hull_meV_per_atom": 0, "magnetic_order": "none"}, "notes_on_the_results": {"notes": ["Two bands meet at the valence top, to within 5 meV."]}, "run_times": {"this_property": ["r²SCAN+rVV10 single point with band energies, 6 runs (18 atoms, 16 k-points): from 7 s (bands at 18 k-points) to 57 s (bands at 249 k-points) on 16 vCPUs (Intel Xeon), summing to 3.7 min.", "BoltzTraP2, band interpolation and Boltzmann transport (18 atoms, 5 bands, 571 irreducible k-points): 8 s on 4 vCPUs (AMD EPYC).", "Together these used 60 vCPU-minutes."]}}